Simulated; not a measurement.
{"formula": "C6H12Cl2GeSe2", "space_group": "Cmc2_1", "property": "surface energy and band edges", "of": {"face": "(1 1 0)", "termination": "H, with Ge at 0.63 Å beneath it as cut"}, "method": {"name": "r²SCAN+rVV10 on a slab, with HSE06 for the band edges that are marked so", "program": "dft", "known_error": "In our tests on ten faces, ionisation energies were on average 0.4 eV off in HSE06 and 0.8 in r²SCAN, and up to 1.1 and 1.7 too low (MgO), and seven faces' affinities 0.3 and 0.4 eV off on average, and up to 0.9 and 1.2; the surface energy is untested."}, "notes": ["Layers, chains or molecules can stay where the learned potential left them, with forces under the limit, so the outer atoms' moves are unsure.", "The cut isn't flat, but goes round some atoms.", "The cut breaks 2.6 Ge–Se (2.83 Å) bonds per nm², for the two new faces together.", "The slab is bare and stoichiometric. A learned potential (PET-OMat) chose its cut and starting positions, from which r²SCAN+rVV10 relaxed it, with its middle held. A reconstruction may have been missed.", "The remaining notes are on the crystal's structure and ground state.", "The gap in r²SCAN+rVV10 is typically 20 to 30% too narrow, by our tests."], "structure": {"cell": {"a": 8.985, "b": 11.466, "c": 10.561}, "sites": [["Ge", "4a", 0, 0.0764, -0.003], ["C", "4a", 0, 0.2236, 0.5844], ["C", "4a", 0, 0.4255, 0.2939], ["C", "8b", 0.1446, 0.3796, 0.3491], ["C", "8b", 0.1447, 0.2846, 0.6169], ["H", "4a", 0, 0.1423, 0.6398], ["H", "4a", 0, 0.1959, 0.4852], ["H", "4a", 0, 0.4017, 0.1932], ["H", "4a", 0, 0.4791, 0.7974], ["H", "8b", 0.1504, 0.2845, 0.3481], ["H", "8b", 0.1475, 0.3112, 0.716], ["H", "8b", 0.2394, 0.2274, 0.5983], ["H", "8b", 0.2389, 0.413, 0.2948], ["Se", "8b", 0.1866, 0.4297, 0.5239], ["Cl", "4a", 0, 0.0931, 0.2169], ["Cl", "4a", 0, 0.2727, 0.9522]], "relaxed_in": "r²SCAN+rVV10", "starting_structure": "a measured one from the Crystallography Open Database", "slab": {"atoms": 138, "thickness_A": 21.2, "surface_cell": {"a": 7.28, "b": 10.56, "gamma": 90.0}}}, "values": {"surface_energy_J_per_m2": 0.17, "ionisation_energy_eV": 4.84, "electron_affinity_eV": 2.18, "ionisation_energy_hse06_eV": 5.15, "electron_affinity_hse06_eV": 1.86, "gap_at_face_eV": 2.67, "tensile_surface_stress_averaged_over_directions_N_per_m": 0.1, "outer_atoms_move_out_from_slab_middle_A": {"H": 0.09}}, "ground_state": {"method": "r²SCAN+rVV10", "program": "dft", "energy_above_hull_meV_per_atom": 98, "magnetic_order": "none"}, "notes_on_the_results": {"notes": ["Another cut of this face gives 0.26 J/m²."]}, "run_times": {"this_property": ["The learned potential PET-OMat, first guess at the structure, which DFT may not use (46 atoms): 21 s on 4 vCPUs (Intel Xeon).", "The learned potential PET-OMat, screening and relaxations of candidate slabs, 7 runs: from 7 s (at most 128 atoms) to 14 min (at most 200 atoms, 8 faces) on 16 vCPUs, summing to 40 min.", "r²SCAN+rVV10 relaxation in a fixed cell, 6 runs (cell with vacuum): from 49 s (138 atoms, 4 k-points, 7 steps) to 2.5 min (138 atoms, 6 k-points, 10 steps) on 16 vCPUs, summing to 8.8 min.", "r²SCAN+rVV10 single point, 20 runs: from 9 s (46 atoms, 3×3×3 k-mesh) to 3.2 min (138 atoms, 64 k-points, cell with vacuum) on 16 vCPUs, summing to 13 min.", "r²SCAN+rVV10 single point with band energies, 4 runs: from 10 s (46 atoms, 24 k-points, bands at 1 k-point) to 93 s (138 atoms, 6 k-points, bands at 14 k-points, cell with vacuum) on 16 vCPUs, summing to 4.2 min.", "r²SCAN+rVV10 single point with band energies (46 atoms, 16 k-points, bands at 1 k-point): 21 s on 4 vCPUs (AMD EPYC).", "HSE06 single point with band energies (46 atoms, 24 k-points, bands at 2 k-points): 49 s on 32 vCPUs (Intel Xeon).", "HSE06 single point, 3 runs (92 atoms, 4 k-points, cell with vacuum): 78 s to 1.9 min each on 16 vCPUs (AMD EPYC), summing to 4.6 min.", "Together these used 19 vCPU-hours.", "These runs were for 7 cuts of its faces together."]}}